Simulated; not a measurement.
{"formula": "MgSiO3", "space_group": "C2/c", "property": "electric field gradients and quadrupole couplings", "method": {"name": "r²SCAN", "program": "dft", "known_error": "In our tests on 74 crystals, 83 quadrupole couplings of various elements lay typically 10% from the measured ones, and within 25% four times in five, though small ones can be far off."}, "notes": ["The gradients are for atoms at rest. Vzz is the tensor's principal value of largest size. A coupling is the size of eQVzz/h, for the isotope's tabulated quadrupole moment Q (Stone, IAEA, INDC(NDS)-0833, 2021). A site's number counts its element's sites in the structure's order.", "The remaining notes are on the crystal's structure and ground state.", "The gap in r²SCAN is typically 20 to 30% too narrow, by our tests."], "structure": {"cell": {"a": 10.063, "b": 8.719, "c": 5.309, "beta": 112.49}, "sites": [["Mg", "4e", 0, 0.0977, 0.25], ["Mg", "4e", 0, 0.7378, 0.25], ["Si", "8f", 0.2081, 0.4097, 0.2038], ["O", "8f", 0.1183, 0.0931, 0.6648], ["O", "8f", 0.1223, 0.2521, 0.1579], ["O", "8f", 0.1513, 0.4709, 0.8826]], "relaxed_in": "r²SCAN", "starting_structure": "a calculated one from the Materials Project"}, "values": {"sites": {"Mg1": {"Vzz_1e21_V_per_m2": -0.41, "asymmetry": 0.23, "Vzz_axis": "at 68° to its shortest bond (to O)", "isotope": "25Mg", "quadrupole_coupling_size_MHz": 1.98, "highest_NQR_line_MHz": 0.587}, "Mg2": {"Vzz_1e21_V_per_m2": -2.13, "asymmetry": 0.22, "Vzz_axis": "towards a neighbouring O", "isotope": "25Mg", "quadrupole_coupling_size_MHz": 10.2, "highest_NQR_line_MHz": 3.05}, "Si": {"Vzz_1e21_V_per_m2": -4.03, "asymmetry": 0.4}, "O1": {"Vzz_1e21_V_per_m2": 4.87, "asymmetry": 0.25, "isotope": "17O", "quadrupole_coupling_size_MHz": 3.01, "highest_NQR_line_MHz": 0.893}, "O2": {"Vzz_1e21_V_per_m2": 4.82, "asymmetry": 0.55, "isotope": "17O", "quadrupole_coupling_size_MHz": 2.98, "highest_NQR_line_MHz": 0.85}, "O3": {"Vzz_1e21_V_per_m2": 7.93, "asymmetry": 0.72, "isotope": "17O", "quadrupole_coupling_size_MHz": 4.91, "highest_NQR_line_MHz": 1.36}}}, "ground_state": {"method": "r²SCAN", "program": "dft", "energy_above_hull_meV_per_atom": 7, "magnetic_order": "none"}, "notes_on_the_results": {"notes": ["The remaining notes are on the crystal's structure and ground state.", "The crystal lies 7 meV per atom above another structure of this formula, a measured one (COD 1548551) in space group P2_1/c."]}, "run_times": {"this_property": ["r²SCAN single point with electric field gradients (20 atoms, 175 k-points): 7 s on 16 vCPUs (AMD EPYC)."]}}